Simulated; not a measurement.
{"formula": "SrRhTeO6", "space_group": "P-31c", "property": "Bader charges", "method": {"name": "r²SCAN, with Bader's analysis of the density", "program": "our DFT code", "known_error": "In our tests on over 100 crystals, our DFT code's and VASP's mean charges of an element differed by 0.01 e in the median, and by about 0.3 e at most, in perchlorates, where our DFT code's match a calculation with all the electrons."}, "notes": ["Sites are numbered by element in the order of the structure's list, and are given only where an element's atoms differ by 0.05 e or more.", "A range is over the atoms of one site, which the magnetic order or its distortion makes unlike.", "A Bader charge is not an oxidation state: in a salt it's usually smaller, and in an alloy it also counts how the atoms share the space.", "Our own script averages the atoms' charges, and gives any maximum of the density on a bond between two like atoms of a non-metal or metalloid to those atoms.", "The values leave out spin–orbit coupling.", "The remaining notes are on the crystal's structure and ground state.", "The magnetic orders were compared without spin–orbit coupling, which is strong on Rh, and can change which is lowest.", "r²SCAN can choose the wrong magnetic order, or give one to a crystal that really has none."], "caution": "The crystal's structure or ground state is in some doubt; see the notes after the results.", "structure": {"cell": {"a": 5.209, "c": 10.8}, "sites": [["Sr", "2b", 0, 0, 0], ["Rh", "2c", "1/3", "2/3", 0.25], ["Te", "2d", "2/3", "1/3", 0.25], ["O", "12i", 0.0073, 0.3778, 0.6494]], "relaxed_in": "r²SCAN", "starting_structure": "a calculated one from the Alexandria database"}, "values": {"mean_charges_e": {"Sr": 1.72, "Rh": 1.66, "Te": 3.35, "O": -1.12}, "charges_of_unlike_sites_e": {"O": {"from": -1.15, "to": -1.08}}, "mean_basin_volumes_Å3": {"Sr": 17.7, "Rh": 11.1, "Te": 8.8, "O": 14.9}}, "ground_state": {"method": "r²SCAN", "program": "our DFT code", "energy_above_hull_meV_per_atom": 9, "magnetic_order": "ferromagnetic", "kind_of_order_is_decided_in_this_method": false}, "notes_on_the_results": {"notes": ["The remaining notes are on the crystal's structure and ground state.", "The magnetic order is undecided, since the lowest states are too close to rank with confidence.", "The gap depends on the order: in r²SCAN and on the same k-points, another state, with opposed spins and no net moment, has a gap that is 0.10 eV wider.", "A distortion to a lower symmetry strains the crystal by up to 1.5% and shifts atoms by up to 0.04 Å, which is averaged out in the structure that is given.", "Without a U, the gap in r²SCAN of a compound with moments on an open d shell can be several times too narrow."]}, "run_times": {"this_property": ["Our DFT code, r²SCAN single point with Bader charges (18 atoms, 147 k-points, spin-polarised): 27 s on 16 vCPUs (AMD EPYC)."]}}